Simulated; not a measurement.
{"formula": "V5Ge3B", "space_group": "P6_3/mcm", "property": "electric field gradients and quadrupole couplings", "method": {"name": "r²SCAN", "program": "dft", "known_error": "In our tests on 74 crystals, none a known magnet or with a U, 83 quadrupole couplings lay typically 10% from the measured ones, but small ones can be far off, and in four salts with nearly degenerate d orbitals Fe's Mössbauer splittings were mostly 1.6 to 3 times too large."}, "notes": ["The gradients are for atoms at rest. Vzz is the tensor's principal value of largest size. A coupling is the size of eQVzz/h, for the isotope's tabulated quadrupole moment Q (Stone, IAEA, INDC(NDS)-0833, 2021). A site's number counts its element's sites in the structure's order.", "The gradients are those of the magnetic state, whose order, uneven filling of the orbitals or slight distortion can give a site a gradient or an asymmetry that the structure's symmetry forbids. Where it makes a site's atoms differ, the largest is given. An NQR line leaves out the hyperfine field of that order, which would split it."], "caution": "Some of these results are doubtful; see the notes after them.", "structure": {"cell": {"a": 7.344, "c": 4.902}, "sites": [["V", "4d", "1/3", "2/3", 0], ["V", "6g", 0.2416, 0, 0.25], ["Ge", "6g", 0.5997, 0, 0.25], ["B", "2b", 0, 0, 0]], "relaxed_in": "r²SCAN", "starting_structure": "a calculated one from the Materials Project"}, "values": {"sites": {"V1": {"Vzz_1e21_V_per_m2": -3.52, "asymmetry": 0.0, "isotope": "51V", "quadrupole_coupling_size_MHz": 4.42, "highest_NQR_line_MHz": 0.947}, "V2": {"Vzz_1e21_V_per_m2": -2.39, "asymmetry": 0.03, "isotope": "51V", "quadrupole_coupling_size_MHz": 3.01, "highest_NQR_line_MHz": 0.645}, "Ge": {"Vzz_1e21_V_per_m2": -9.42, "asymmetry": 0.69, "isotope": "73Ge", "quadrupole_coupling_size_MHz": 44.7, "highest_NQR_line_MHz": 7.15}, "B": {"Vzz_1e21_V_per_m2": 0.64, "asymmetry": 0.0, "Vzz_axis": "along c", "isotope": "11B", "quadrupole_coupling_size_MHz": 0.631, "highest_NQR_line_MHz": 0.315}}}, "ground_state": {"method": "r²SCAN", "program": "dft", "energy_above_hull_meV_per_atom": 9, "magnetic_order": "antiferromagnetic"}, "notes_on_the_results": {"notes": ["By Löwdin's projections, B's p orbital along the axis of Vzz holds 0.79 electrons, and the two across it 0.92 each on average. These counts move charge from anions to cations, so they compare only between sites with like neighbours, and to about 0.03 electron. In our tests an imbalance of under 0.2 electron followed the gradient poorly.", "At V1, V2 and Ge, a coarser mesh of k-points may change the gradient by up to a quarter, or by 0.04 × 10²¹ V/m² where it is small.", "The remaining notes are on the crystal's structure and ground state.", "DFT often gives a metal weak moments that the real one lacks, so this one's may not be real."]}, "run_times": {"this_property": ["r²SCAN single point with electric field gradients, 2 runs (18 atoms, spin-polarised): 1.7 min (490 k-points) and 4.1 min (1,053 k-points) on 16 vCPUs (AMD EPYC).", "r²SCAN single point (18 atoms, 490 k-points, spin-polarised): 1.9 min on 16 vCPUs (AMD EPYC).", "Together these used 2.1 vCPU-hours."]}}